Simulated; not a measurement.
{"formula": "GaGeSe", "space_group": "R-3m", "property": "lattice thermal conductivity", "of": {"temperature_K": 300}, "method": {"name": "the phonons' Boltzmann equation with three-phonon, four-phonon and isotope scattering, and wave-like tunnelling between branches, on forces from r²SCAN+rVV10", "program": "The DFT code, phono3py 4.13 and FourPhonon 1.3, with our own scripts for the force constants", "known_error": "In our test of r²SCAN+rVV10 near 300 K on 14 crystals of layers or chains, and none of molecules, it was typically a factor of 1.4 from the measured value, and mostly too high."}, "notes": ["The conductivity is a mean over directions, for the perfect lattice as it is at 0 K, whether or not that survives to this temperature.", "The force constants were fitted to the forces in 124 randomly displaced supercells, with Born charges found by perturbation theory with r²SCAN.", "Across weak bonds the value is the least sure: in three layered crystals, other random supercells moved it by 11 to 24%, and the ratio of the best direction to the worst by up to 37%.", "The strongest bonds set the cubic forces' share, which says little of a loosely held atom.", "The carriers' medians are weighted by the heat that each mode carries, and that of the free path needn't be the product of the other two. These medians follow whichever modes still carry the heat, so more scattering can raise them.", "The carriers' speed along a direction is only its part that way, and the figures that name no direction are of the mean.", "Branches are counted from the lowest at each wavevector.", "The phonons' mesh has 2,025 wavevectors, and a listed mode's share of the heat is that of all its equivalent wavevectors together. The modes nearest Γ also stand for the longer waves that the mesh misses, so their shares, and those of the lowest frequencies, depend on the mesh.", "The grains' walls are taken to scatter every phonon. The values by axis within one grain include tunnelling.", "The crystal is taken as perfectly ordered, and any mixing of its elements on one kind of site, as in a solid solution, would usually lower the conductivity, and greatly if their masses differ widely.", "Wavevectors q are in the reciprocal axes of the conventional cell."], "caution": "Some of these results are doubtful; see the notes after them.", "values": {"conductivity_W_per_m_K": 14, "conductivity_by_axis_W_per_m_K": {"a": 20, "b": 20, "c": 2.2}, "isotopically_pure_conductivity_W_per_m_K": 15, "conductivity_in_100_nm_grains_W_per_m_K": 7.0, "conductivity_by_axis_within_one_100_nm_grain_W_per_m_K": {"a": 10, "b": 10, "c": 0.74}, "frequency_below_which_heat_is_carried_in_100_nm_grains_cm-1": {"50%": 70, "90%": 123}, "percent_of_heat_by_the_lowest_three_branches_in_100_nm_grains": 50, "lattice_thermal_diffusivity_mm2_per_s": 8.6, "isochoric_heat_capacity_MJ_per_m3_K": 1.61, "heat_carriers": {"median_free_path_nm": 94, "median_speed_km_per_s": 2.0, "median_lifetime_ps": 44, "percent_of_heat_capacity_that_carries_half_the_heat": 2.4}, "heat_carriers_along_the_best_direction": {"median_speed_km_per_s": 1.7, "median_lifetime_ps": 42, "percent_of_heat_capacity_that_carries_half_the_heat": 1.8}, "heat_carriers_along_the_worst_direction": {"median_speed_km_per_s": 1.3, "median_lifetime_ps": 180, "percent_of_heat_capacity_that_carries_half_the_heat": 0.08}, "frequency_below_which_heat_is_carried_cm-1": {"50%": 55, "90%": 105}, "percent_of_heat_by_frequency_cm-1": {"0 to 20": 13, "20 to 40": 24, "40 to 60": 22, "60 to 80": 17, "80 to 100": 13, "100 to 120": 5, "120 to 140": 2, "over 140": 4}, "percent_of_heat_by_branch": {"1": 21, "2": 25, "3": 20, "4": 8, "5": 8, "6": 6, "7 to 18": 12}, "modes_that_carry_the_most_heat": [{"branch": 3, "at": "q = (1/15, 0, 0)", "equivalent_wavevectors": 6, "frequency_cm-1": 30, "speed_km_per_s": 4.3, "lifetime_ps": 100, "percent_of_heat": 2.7}, {"branch": 2, "at": "q = (1/15, 0, 0)", "equivalent_wavevectors": 6, "frequency_cm-1": 18, "speed_km_per_s": 2.6, "lifetime_ps": 260, "percent_of_heat": 2.5}, {"branch": 3, "at": "q = (1/15, 0, 1/3)", "equivalent_wavevectors": 6, "frequency_cm-1": 30, "speed_km_per_s": 4.2, "lifetime_ps": 99, "percent_of_heat": 2.1}, {"branch": 2, "at": "q = (0, 1/15, 1/3)", "equivalent_wavevectors": 6, "frequency_cm-1": 19, "speed_km_per_s": 2.5, "lifetime_ps": 270, "percent_of_heat": 2.0}, {"branch": 1, "at": "q = (1/15, 0, 0)", "equivalent_wavevectors": 6, "frequency_cm-1": 13, "speed_km_per_s": 2.1, "lifetime_ps": 260, "percent_of_heat": 1.6}, {"branch": 3, "at": "q = (0, 1/15, 1/3)", "equivalent_wavevectors": 6, "frequency_cm-1": 31, "speed_km_per_s": 4.2, "lifetime_ps": 74, "percent_of_heat": 1.5}, {"branch": 2, "at": "q = (1/15, 0, 1/3)", "equivalent_wavevectors": 6, "frequency_cm-1": 19, "speed_km_per_s": 2.5, "lifetime_ps": 180, "percent_of_heat": 1.4}, {"branch": 1, "at": "q = (0, 1/15, 1/3)", "equivalent_wavevectors": 6, "frequency_cm-1": 15, "speed_km_per_s": 2.0, "lifetime_ps": 270, "percent_of_heat": 1.3}], "heat_capacity_weighted_anharmonic_linewidth_percent_of_frequency": 0.63, "cubic_forces_at_classical_thermal_displacements_percent_of_harmonic": 16, "four_phonon_percent_of_heat_carrying_phonons_scattering": 7, "tunnelling_percent_of_conductivity": 0}, "structure": {"cell": {"a": 3.865, "c": 33.489}, "sites": [["Ga", "6c", 0, 0, 0.2519], ["Ge", "6c", 0, 0, 0.1796], ["Se", "6c", 0, 0, 0.382]], "relaxed_in": "r²SCAN+rVV10", "starting_structure": "a calculated one, made by putting other elements into a structure from the Materials Project or the Crystallography Open Database and relaxing it with the learned potential PET-OMat"}, "ground_state": {"method": "r²SCAN+rVV10", "program": "dft", "energy_above_hull_meV_per_atom": 8, "magnetic_order": "none"}, "notes_on_the_results": {"notes": ["The conductivity would be 8% higher without four-phonon scattering, and 7% lower in the relaxation-time approximation.", "Our own correction for the longest sound waves, which phono3py's mesh samples poorly, gives 8% of the conductivity.", "By the fitted force constants, the lowest optical mode at Γ is 49 cm⁻¹, moving the atoms mostly perpendicular to c, with 52% of its kinetic energy on Se and 47% on Ga; and the lowest mode of the waves that double the cell, at q = (0, 0, 3/2), is 16 cm⁻¹, moving the atoms mostly perpendicular to c, with 37% of its kinetic energy on Ge, 33% on Se and 30% on Ga. Under 40 cm⁻¹ the fit can be off by tens of cm⁻¹, and can hide a weak instability. A mode can be low because its atoms are heavy, so these shares needn't show which atom is held most loosely.", "A separate calculation of its harmonic spectrum, by frozen waves, found no imaginary mode at its own wavevectors.", "The remaining notes are on the crystal's structure and ground state.", "At its size, the gap in r²SCAN+rVV10 is typically 20 to 40% too narrow, by our tests, and can be under half the real one."]}, "run_times": {"this_property": ["Drawing of randomly displaced supercells: 1 s on 4 vCPUs (AMD EPYC).", "r²SCAN+rVV10 single point, 126 runs: from 7 s (18 atoms, 18 k-points) to 2.1 min (24 atoms, 18 k-points) on 4 vCPUs, summing to 60 min.", "r²SCAN+rVV10 single point, 2 runs (24 atoms): 16 s (15 k-points) and 17 s (18 k-points) on 16 vCPUs (Intel Xeon Platinum 8259CL).", "r²SCAN DFPT permittivity and Born charges with their ground state (6 atoms, 338 k-points, further k-points of its own for the field's response): 2.3 min on 4 vCPUs (Intel Xeon Platinum 8488C).", "phono3py and FourPhonon, phonon Boltzmann transport with three-phonon scattering and randomly sampled four-phonon processes, after a fit of force constants to given forces (6 atoms, 2,025 three-phonon q-points): 2.5 min on 16 vCPUs (AMD EPYC).", "Together these used 4.9 vCPU-hours."]}}